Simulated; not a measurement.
{"formula": "SrV4S7", "space_group": "P2_1/c", "property": "relaxed structure and formation energy", "method": {"name": "r²SCAN", "program": "dft", "known_error": "On magnetic metals in our tests, it missed measured formation enthalpies by 0.08 eV per atom and volumes by 2% on average. Its competing phases and elements may have used any of our builds. Put on one zero, their energies agreed within 0.13 meV per atom in nine of ten, but about one magnetic run in fifty ended in another state."}, "notes": ["A learned potential took the relaxation's first steps, and DFT finished it. No distortion of lower symmetry was looked for, except any that an order of spins or orbitals brings, so the crystal may be unstable against one.", "The hull is built from a list of measured and predicted phases of these elements, in the same method. Most of those were relaxed by a learned potential and then loosely by DFT, which in a few left the potential's cell as it was.", "In our tests the cohesive energies of 22 transition metals missed by 0.4 eV per atom on average, and a compound carries its elements' errors in proportion.", "The states at the Fermi level are averaged over about 0.1 eV.", "A label such as V1 counts that element's sites, in the structure's order.", "The formation energy is relative to fcc Sr (ferromagnetic in r²SCAN, unlike the real metal; the moments lower that metal by about 8 meV per Sr atom), bcc V and orthorhombic S₈.", "Our list of phases has no other structure of this formula, so none was compared.", "Without a U, r²SCAN can turn an insulating sulfide or selenide with moments into a metal, as r²SCAN did GaV₄S₈ in our tests, though most such metals had no gap in HSE06 either.", "r²SCAN can give a metal moments that are too large, or that the real one lacks, and can choose the wrong order.", "r²SCAN's large moments on V made several metals' volumes over 5% too large in our tests."], "caution": "Some of these results are doubtful; see the notes after them.", "values": {"formation_energy_eV_per_atom": -1.404, "energy_above_hull_meV_per_atom": 37, "cohesive_energy_eV_per_atom": 4.83, "band_gap_eV": 0.0, "states_at_fermi_level_per_eV_per_atom": 0.26, "unenhanced_sommerfeld_coefficient_mJ_per_K2_per_mol_of_atoms": 0.61, "density_g_per_cm3": 3.76, "volume_Å3_per_atom": 18.97, "magnetic_order": "antiferromagnetic", "kind_of_order_is_decided_in_this_method": true, "net_moment_μB_per_formula_unit": 0.0, "dimensions_of_bonding": 3, "is_polar": false, "nearest_neighbours_Å": {"V–S": 2.3, "Sr–S": 3.08}, "neighbours": {"Sr": "9 S at 3.08 to 3.50 Å [2 more S at 3.92 to 4.03 Å]", "V1 and V3": "6 S at 2.30 to 2.53 Å and 2 V at 2.96 to 3.09 Å [VS₆ octahedron, uneven bonds, angles 77 to 99°]", "V2": "6 S at 2.32 to 2.46 Å and 3 V (1 at 2.96 and 2 at 2.97 Å) [VS₆ octahedron, angles 82 to 97°]", "V4": "6 S at 2.36 to 2.47 Å and 4 V at 2.96 to 3.28 Å [VS₆ octahedron, angles 82 to 97°]", "S1": "3 V (1 at 2.30, 1 at 2.40 and 1 at 2.41 Å) and 1 Sr at 3.16 Å", "S2 and S7": "3 V at 2.44 to 2.47 Å and 2 Sr at 3.08 to 3.47 Å", "S3": "4 V at 2.45 to 2.53 Å and 1 Sr at 3.24 Å", "S4": "3 V (1 at 2.32, 1 at 2.35 and 1 at 2.36 Å) and 2 Sr at 3.32 and 3.50 Å", "S5": "4 V (2 at 2.36, 1 at 2.39 and 1 at 2.42 Å)", "S6": "4 V at 2.44 to 2.47 Å and 1 Sr at 3.14 Å"}, "shortest_distances_of_other_pairs_Å": {"Sr–V": 3.87}, "lowest_mixture_of_other_formulas": [{"formula": "V5S8", "space_group": "C2/m", "share_of_atoms": 0.542, "formation_energy_eV_per_atom": -1.2, "structure_is_from": "the Materials Project"}, {"formula": "V3S4", "space_group": "C2/m", "share_of_atoms": 0.292, "formation_energy_eV_per_atom": -1.304, "structure_is_from": "the Materials Project"}, {"formula": "SrS", "space_group": "Fm-3m", "share_of_atoms": 0.167, "formation_energy_eV_per_atom": -2.464, "structure_is_from": "the Materials Project"}], "energy_above_that_mixture_meV_per_atom": 37}, "structure": {"cell": {"a": 6.765, "b": 22.652, "c": 5.943, "beta": 90.35}, "sites": [["Sr", "4e", 0.1256, 0.17, 0.4401], ["V", "4e", 0.1341, 0.5001, 0.293], ["V", "4e", 0.3644, 0.7471, 0.3887], ["V", "4e", 0.3644, 0.626, 0.7719], ["V", "4e", 0.3815, 0.0039, 0.2309], ["S", "4e", 0.1236, 0.066, 0.0867], ["S", "4e", 0.1242, 0.7014, 0.6455], ["S", "4e", 0.1247, 0.5541, 0.9193], ["S", "4e", 0.3617, 0.6702, 0.1294], ["S", "4e", 0.3737, 0.566, 0.4353], ["S", "4e", 0.3752, 0.0598, 0.5875], ["S", "4e", 0.3972, 0.2021, 0.8501]], "relaxed_in": "r²SCAN", "before_relaxation": {"source": "a calculated one from the Open Quantum Materials Database", "space_group": "P2_1/c", "cell": {"a": 6.528, "b": 22.677, "c": 5.837, "beta": 90.02}, "sites": [["Sr", "4e", 0.1281, 0.1734, 0.4165], ["V", "4e", 0.1412, 0.5006, 0.2969], ["V", "4e", 0.3688, 0.7485, 0.3811], ["V", "4e", 0.3717, 0.626, 0.7728], ["V", "4e", 0.3848, 0.0032, 0.201], ["S", "4e", 0.123, 0.0678, 0.0854], ["S", "4e", 0.1244, 0.7005, 0.6395], ["S", "4e", 0.1256, 0.5535, 0.9151], ["S", "4e", 0.3682, 0.6696, 0.1282], ["S", "4e", 0.3735, 0.5695, 0.4261], ["S", "4e", 0.3779, 0.0565, 0.5802], ["S", "4e", 0.3847, 0.2013, 0.8613]]}}, "notes_on_the_results": {"notes": ["Through its 9 S, Sr shares faces with 4 V, edges with 2 Sr and 5 V, and corners with 2 Sr and 7 V. Through its 6 S, each V shares faces with 0 to 2 Sr and 0 to 3 V, edges with 0 to 2 Sr and 1 to 6 V, and corners with 1 to 2 Sr and 1 to 7 V (V–S–V 126 to 157°).", "Against the structure on which the magnetic orders were first compared, the lowest one's relaxation strains the crystal by up to 1.5% and shifts atoms by up to 0.11 Å."]}, "run_times": {"relaxation_and_ground_state": ["The learned potential PET-OMat, first guess at the structure, which DFT may not use (48 atoms): 13 s on 4 vCPUs (AMD EPYC).", "r²SCAN single point, 77 runs: from 49 s to 11 min (both of those: 48 atoms, 48 k-points, spin-polarised, light settings) on 16 vCPUs (Intel Xeon), summing to 4.1 h.", "r²SCAN relaxation, 10 runs (spin-polarised): from 3.1 min (48 atoms, 24 k-points, 8 steps) to 9.7 min (96 atoms, 24 k-points, 8 steps) on 16 vCPUs (Intel Xeon), summing to 59 min.", "r²SCAN single point with band energies (96 atoms, 56 k-points, bands at 52 k-points, spin-polarised): 11 min on 16 vCPUs (Intel Xeon).", "Together these used 84 vCPU-hours."]}}